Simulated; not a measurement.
{"step": "CHNH2* → NH2* + CH*", "face": "tetragonal MoSi₂(112)", "about": "Part of a network of reactions for the thermal atomic layer deposition of MoSi2 on itself. The slab was cut from the crystal at rev-vdW-DF2's lattice (a = 3.215, c = 7.867 Å), and is 8.3 Å thick, with its lowest 57% of atoms held and Si outermost. In rev-vdW-DF2 it had the lowest surface energy of 19 endings of 9 low-index faces that aren't polar, each in its smallest cell, at chemical potentials midway between those of the film's equilibria with its two neighbouring solids. In rev-vdW-DF2's tests of this slab with Cl, CO and an adatom, a finer k-mesh than the energies' moved an energy of adsorption by up to 0.02 eV (1.8%), a wider cell (where the site was the same) by 0.03 eV (2.3%), and more held layers by 0.09 eV (7.4%), where the percentages are of those energies' mean size. Its outer atoms shift off their symmetric places, in patterns that lie within 0.02 eV a cell of one another. The film is taken to be this form of the crystal, though it may grow in another, or be amorphous.", "method": "Plane-wave PAW DFT in our DFT code. rev-vdW-DF2 made the structures and vibrations, from starts that learned potentials proposed, and r²SCAN+rVV10, optB88-vdW and RPBE are single points on those structures. optB88-vdW is close kin to rev-vdW-DF2, so their agreement shows little, and RPBE has no dispersion, so it binds large fragments too weakly. A star marks what is adsorbed. Each fragment is alone in its cell on a clean face, where a film that grows is crowded and rough. Energies are electronic, with no zero-point energy unless they say so. The slab is Mo24Si60, with its lowest 48 atoms held, in a cell of 1.24 nm² by 25 Å, with a dipole correction. Its k-mesh is 2×2 shifted for structures and 3×3 for energies, which are extrapolated from a Gaussian smearing of 0.2 eV. Each energy had a search for lower electronic states. rev-vdW-DF2's also tested for a magnet, and the other methods have spin only where it found one. Wavenumbers are with the slab held still, so by the reduced mass the stretch of a bond to one of its atoms is too low, by up to about half where that atom is much the lighter. Reactants and products are each at their lowest found, and apart, from runs that aren't among those timed here. Atoms count as bonded within 1.22 times the sum of their covalent radii plus 0.1 Å, and hollows of different stacking aren't told apart.", "search": "The learned potential PET-MAD began 18 scans and 40 guesses with the bonds half made, and refined the lowest, which it also tried at 24 other places. Another learned potential climbed from 32 copies of the lowest tops. DFT tried 3 of the lowest paths, and a lower one may exist. Moves between sites and conformers are taken to be faster than the step. One calculator jumped between all these structures, which is the likely cause of any warning on its trajectory's energy.", "known_errors": ["Against 15 barriers of small molecules on Ru, Rh, Ir and NiAl, derived from measurements (three are those of functionals that match molecular beams, one of them RPBE), the mean absolute error was 0.41 eV (46% of the mean size) in rev-vdW-DF2, 0.50 (55%) in r²SCAN+rVV10, 0.35 (39%) in optB88-vdW and 0.16 (18%) in RPBE. On average rev-vdW-DF2 put the 7 from the gas 0.56 eV (77%) too low, the 5 splittings on the surface 0.29 eV (31%) too low and the 3 recombinations 0.28 eV (22%) too high. In rev-vdW-DF2, 29 differences between them of over 0.2 eV (0.87 on average) were 58% off, and 86% had the right sign. So rev-vdW-DF2 missed our pass mark (0.2 eV and 25%, with differences under 50% off and 85% right in sign). RPBE met it. Trends between faces are barely tested. No measured case had a halogen, a precursor or a large ligand, or was on Mo or a silicide.", "A random 162 steps were searched again on PET-MAD alone, about three times as hard and from another seed. In rev-vdW-DF2 its top was over 0.1 eV lower (about 14% of a typical barrier) in 24, and that much higher in 11. Only 10 of the lower ones were converged saddles that lead to the products, and those were at most 0.5 eV lower.", "As a test of the program alone, VASP made r²SCAN+rVV10 single points on the same structures for 1099 steps of smaller fragments without spin. Its barriers differed from our DFT code's by a mean 0.004 eV (0.6% of their mean size), and by at most 0.03."], "outcome": "The top is a saddle that was converged on DFT's forces, with a negative curvature along its mode. DFT relaxations from its two sides gave the structures before and after it. Those could stop at 0.05 eV/Å, so either may be a shelf and no true minimum.", "top_above_the_reactants_eV": {"rev-vdW-DF2": 0.66, "r²SCAN+rVV10": 0.58, "optB88-vdW": 0.56, "RPBE": 0.78, "range": "0.22 eV, 34% of their mean size (0.10 eV without RPBE)"}, "reaction_energy_eV": {"rev-vdW-DF2": -1.38, "r²SCAN+rVV10": -1.57, "optB88-vdW": -1.45, "RPBE": -1.41, "range": "0.19 eV, 13% of their mean size (0.19 eV without RPBE)", "signs": "agree"}, "rates": {"about": "By transition-state theory, at kT/h over the highest in free energy of the top and the two sides, with no tunnelling, diffusion or count of equivalent paths. Where two fragments meet, a constant is per site, and is to be multiplied by both coverages. The adsorbate's atoms vibrate harmonically on a rigid slab, with imaginary modes and those under 50 cm⁻¹ raised to that, which understates the entropy of what is loosely bound.", "°C": [200, 300, 400], "forward": {"rev-vdW-DF2_zero_point_change_to_the_top_eV": -0.06, "rev-vdW-DF2_prefactor_over_the_top_at_300_°C_per_s": "3.2e+12", "log10_rate_constant_per_s": {"rev-vdW-DF2": [6.0, 7.2, 8.0], "r²SCAN+rVV10": [6.9, 7.9, 8.6], "optB88-vdW": [7.1, 8.1, 8.8], "RPBE": [4.7, 6.1, 7.1], "range": [2.4, 2.0, 1.7], "range_without_RPBE": [1.1, 0.9, 0.8]}}, "backward": {"rev-vdW-DF2_zero_point_change_to_the_top_eV": 0.02, "rev-vdW-DF2_prefactor_over_the_top_at_300_°C_per_s": "1.0e+12", "log10_rate_constant_per_s": {"rev-vdW-DF2": [-10.0, -6.2, -3.5], "r²SCAN+rVV10": [-11.2, -7.2, -4.4], "optB88-vdW": [-9.5, -5.8, -3.2], "RPBE": [-11.6, -7.5, -4.7], "range": [2.1, 1.7, 1.5], "range_without_RPBE": [1.7, 1.4, 1.2]}}}, "in_rev-vdW-DF2": {"apart": {"CHNH2*": "C to 2 Si", "CH*": "C to 1 Mo and 2 Si", "NH2*": "N to 1 Si"}, "along_the_path": {"before": {"eV_against_the_top_on_the_structures_mesh": -0.48, "parting_C1–N3_Å": 1.5, "bonded": "C to 2 Si; N to 1 Si"}, "top": {"eV_against_the_top_on_the_structures_mesh": 0.0, "parting_C1–N3_Å": 2.04, "bonded": "C to 2 Si; N to 1 Si"}, "after": {"eV_against_the_top_on_the_structures_mesh": -1.51, "parting_C1–N3_Å": 3.82, "bonded": "C to 1 Mo and 2 Si; N to 1 Si"}}, "at_the_top": {"bonds_to_the_slab_Å": {"C1–Si(s)": [1.87, 1.91], "N3–Si(s)": [1.86]}, "own_bonds_Å": {"C1–H2": 1.1, "N3–H4": 1.03, "N3–H5": 1.03}, "bader_charge_e": -1.72, "bader_charges_e": {"C1": -1.27, "H2": 0.07, "N3": -1.25, "H4": 0.37, "H5": 0.37}, "work_function_eV": {"clean": 4.58, "with_it": 3.94}, "largest_move_of_a_slab_atom_Å": 0.93, "wavenumbers_cm-1": "406i 192 268 436 505 549 644 808 834 854 905 1482 3003 3320 3426", "structure_Å": "C1 0.00 0.00 0.93; H2 -0.34 -0.38 1.91; N3 1.76 0.81 1.57; H4 1.41 1.51 2.22; H5 2.27 0.08 2.08; Si(s) -0.07 -1.34 -0.42; Si(s) -0.84 1.39 0.02; Si(s) 2.65 1.45 0.07"}}, "doubts": ["Some of these results are doubtful; see the notes after them."], "notes_on_the_results": {"doubts": ["CHNH2* moves distant atoms of the slab by up to 0.43 Å, so its energy may include a change of the face itself.", "CH* moves distant atoms of the slab by up to 0.46 Å, so its energy may include a change of the face itself.", "The top moves an atom of the slab by 0.93 Å, so it doesn't simply lie on the face as that was cut."]}, "run_times": ["a search for a fragment's poses with the learned potential PET-MAD (89 atoms): 178 s on 16 vCPUs (AMD EPYC).", "a search for a step's saddles with the learned potential PET-MAD (89 atoms): 440 s on 16 vCPUs (AMD EPYC).", "rev-vdW-DF2 search for a saddle and its ends in our DFT code, with the learned potential PET-MAD choosing the steps, 2 runs (89 atoms): 508 to 763 s each on 16 vCPUs (AMD EPYC).", "rev-vdW-DF2 relaxation of a slab in our DFT code (84 atoms): 23 s on 16 vCPUs (AMD EPYC).", "rev-vdW-DF2 single point on a slab in our DFT code, with a search for lower electronic states, 3 runs (84 to 89 atoms): 16 to 273 s each on 16 vCPUs (AMD EPYC).", "r²SCAN+rVV10 single point on a slab in our DFT code, with a search for lower electronic states, 2 runs (84 to 89 atoms): 92 to 154 s each on 16 vCPUs (AMD EPYC).", "optB88-vdW single point on a slab in our DFT code, with a search for lower electronic states, 2 runs (84 to 89 atoms): 29 to 51 s each on 16 vCPUs (AMD EPYC).", "RPBE single point on a slab in our DFT code, with a search for lower electronic states, 2 runs (84 to 89 atoms): 41 s each on 16 vCPUs (AMD EPYC).", "searches for saddles and their ends with a learned potential, and not DFT (89 atoms): 21 s on one shared H100.", "rev-vdW-DF2 force constants of an adsorbate by finite differences in our DFT code (89 atoms): 498 s on 16 vCPUs (AMD EPYC)."]}